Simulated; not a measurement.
{"formula": "BaPdIrO6", "space_group": "P312", "property": "infrared spectrum", "method": {"name": "r²SCAN, from the harmonic vibrations at Γ and the Born charges, with those charges from Berry phases, and with the electronic permittivity in HSE06", "program": "dft", "known_error": "In our tests of r²SCAN on 200 measured infrared and Raman lines of 41 crystals, half of the frequencies were within 1.6% and nine in ten within 7%, soft ones worst, but no intensity was compared with a measurement; none of those tests was on a magnet."}, "notes": ["In our tests HSE06's electronic permittivity was 5% below the measured one in MnO, and 7 to 25% below PBEsol+U's in four oxides.", "By symmetry, the optical modes are 3A1, seen in Raman spectra alone; 5A2, seen in infrared spectra alone; and 8E, seen in both Raman and infrared spectra.", "Only a few kinds of bond are examined in naming a mode's motion, so it may also stretch others.", "The lines are at their harmonic, transverse frequencies. Stability away from Γ wasn't calculated. Intensities are areas, averaged over directions and for a mole of the formula as it's written. A relative one has the largest as 100, and is null where symmetry forbids the line. Brackets give the direction of the field that is absorbed. Only the main shares of the kinetic energy are given.", "The values leave out spin–orbit coupling.", "The remaining notes are on the crystal's structure and ground state.", "The magnetic orders were compared without spin–orbit coupling, which is strong on Ir, and can change which is lowest.", "r²SCAN can choose the wrong magnetic order, or give one to a crystal that really has none."], "caution": "The crystal's structure or ground state is in some doubt; see the notes after the results.", "values": {"infrared_active_lines": 13, "strongest_line_cm-1": 497, "its_intensity_km_per_mol": 4989, "total_intensity_km_per_mol": 7901, "highest_polar_longitudinal_frequency_cm-1": 671, "lines": [{"frequency_cm-1": 88, "symmetry": "E (⊥ c)", "relative_intensity": 2, "raman_active": true, "kinetic_energy": "Ba 74%"}, {"frequency_cm-1": 104, "symmetry": "A2 (∥ c)", "relative_intensity": 3, "raman_active": false, "kinetic_energy": "Ba 63%, O 25%"}, {"frequency_cm-1": 178, "symmetry": "A2 (∥ c)", "relative_intensity": 0, "raman_active": false, "kinetic_energy": "Ir 49%, Pd 38%"}, {"frequency_cm-1": 223, "symmetry": "E (⊥ c)", "relative_intensity": 0, "raman_active": true, "kinetic_energy": "O 94%"}, {"frequency_cm-1": 228, "symmetry": "A2 (∥ c)", "relative_intensity": 0, "raman_active": false, "kinetic_energy": "O 76%, Pd 15%"}, {"frequency_cm-1": 283, "symmetry": "E (⊥ c)", "relative_intensity": 0, "raman_active": true, "kinetic_energy": "Ir 39%, Pd 35%, O 26%"}, {"frequency_cm-1": 304, "symmetry": "E (⊥ c)", "relative_intensity": 1, "raman_active": true, "kinetic_energy": "O 83%, Pd 17%"}, {"frequency_cm-1": 316, "symmetry": "A1", "relative_intensity": null, "raman_active": true, "kinetic_energy": "O 100%"}, {"frequency_cm-1": 497, "symmetry": "E (⊥ c)", "relative_intensity": 100, "raman_active": true, "kinetic_energy": "O 82%, Pd 15%", "motion": "stretches Pd–O"}, {"frequency_cm-1": 512, "symmetry": "A2 (∥ c)", "relative_intensity": 0, "raman_active": false, "kinetic_energy": "O 90%", "motion": "stretches Pd–O"}, {"frequency_cm-1": 529, "symmetry": "E (⊥ c)", "relative_intensity": 4, "raman_active": true, "kinetic_energy": "O 99%", "motion": "stretches Pd–O"}, {"frequency_cm-1": 563, "symmetry": "E (⊥ c)", "relative_intensity": 1, "raman_active": true, "kinetic_energy": "O 98%", "motion": "stretches Ir–O"}, {"frequency_cm-1": 568, "symmetry": "A1", "relative_intensity": null, "raman_active": true, "kinetic_energy": "O 100%", "motion": "stretches Pd–O"}, {"frequency_cm-1": 574, "symmetry": "A2 (∥ c)", "relative_intensity": 17, "raman_active": false, "kinetic_energy": "O 80%", "motion": "stretches Ir–O"}, {"frequency_cm-1": 603, "symmetry": "E (⊥ c)", "relative_intensity": 27, "raman_active": true, "kinetic_energy": "O 94%", "motion": "stretches Ir–O"}, {"frequency_cm-1": 693, "symmetry": "A1", "relative_intensity": null, "raman_active": true, "kinetic_energy": "O 100%", "motion": "stretches Ir–O"}]}, "structure": {"cell": {"a": 5.228, "c": 5.766}, "sites": [["Ba", "1a", 0, 0, 0], ["Pd", "1d", "1/3", "2/3", 0.5], ["Ir", "1f", "2/3", "1/3", 0.5], ["O", "6l", 0.3784, 0.0094, 0.6859]], "relaxed_in": "r²SCAN", "starting_structure": "a calculated one from the Alexandria database"}, "ground_state": {"method": "r²SCAN", "program": "dft", "energy_above_hull_meV_per_atom": 11, "magnetic_order": "antiferromagnetic"}, "notes_on_the_results": {"notes": ["The Born charges, as means over directions and each element's atoms, are 3.18 for Ba, 3.64 for Pd, 5.53 for Ir and −2.06 for O. A line's dipole needn't follow from the mean Born charges, since their principal values run from 2.56 to 4.41 for Ba, from 1.04 to 4.94 for Pd, from 2.99 to 6.79 for Ir and from −3.70 to −0.62 for O.", "The remaining notes are on the crystal's structure and ground state.", "Without a U, the gap in r²SCAN of a compound with moments on an open d shell can be several times too narrow."]}, "run_times": {"this_property": ["r²SCAN finite-difference Γ-point phonons with their ground state (18 atoms, 196 k-points, spin-polarised): 5.6 min on 16 vCPUs (Intel Xeon).", "r²SCAN single point with Berry-phase polarisation, 10 runs (18 atoms, 196 k-points, spin-polarised): 13 s to 2.2 min each on 16 vCPUs (Intel Xeon), summing to 13 min.", "HSE06 single point (18 atoms, 48 k-points, spin-polarised): 61 s on 16 vCPUs (Intel Xeon).", "HSE06 DFPT permittivity and Born charges with their ground state (18 atoms, 48 k-points, further k-points of its own for the field's response, spin-polarised): 5.4 min on 32 vCPUs (Intel Xeon).", "Together these used 8.2 vCPU-hours."]}}